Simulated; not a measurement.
{"formula": "SrCl2", "space_group": "Fm-3m", "property": "the electronic and static permittivities, Born charges and optical vibrations at Γ", "method": {"name": "the dielectric response, starting from the crystal as relaxed in BLYP", "program": "our DFT code", "run_in": "BLYP", "as_run": ["Our DFT code calculated the response to a field and the vibrations at Γ by perturbation theory in BLYP, for the relaxed crystal."], "by_quantity": ["birefringence: BLYP, of the electrons alone, at long wavelengths; in size", "refractive index: BLYP, of the electrons alone, at long wavelengths"], "in_general": "Perturbation theory gives the electronic permittivity and, except in most magnets, the Born charges. Where it can't take the ground state's functional, another stands in. Harmonic vibrations give the ions' part. Against measurements, r²SCAN's electronic permittivity was typically 5% off (HSE06's 2%), at worst 31% high or 66% low, and the top frequency 3%. Across 120 crystals, r²SCAN's static permittivity was typically 4% off below 20, and 21% above. Our DFT code gives the electrons' response and force constants. A repeat uses VASP. Our own scripts take slopes where runs give only forces or Berry phases, impose symmetry and sum rules, find the modes, and apply Gonze and Lee's formulas."}, "notes": ["Our DFT code calculated the response to a field and the vibrations at Γ by perturbation theory in BLYP, for the relaxed crystal."], "values": {"electronic_permittivity": 2.79, "static_permittivity": 9.1, "refractive_index": 1.67, "birefringence": 0, "lowest_optical_vibration_at_Γ_in_cm⁻¹": 116, "highest_vibration_at_Γ_without_the_longitudinal_shift_in_cm⁻¹": 166, "highest_vibration_at_Γ_with_the_longitudinal_shift_in_cm⁻¹": 210}, "structure": {"cell": {"a": 7.148}, "sites": [["Sr", "4a", 0, 0, 0], ["Cl", "8c", 0.25, 0.25, 0.25]], "relaxed_in": "BLYP", "starting_structure": "a measured one from the Crystallography Open Database"}, "notes_on_the_results": {"notes": ["Electronic permittivity ε∞, with the ions held: 2.79. Well below the gap and above the vibrations, the mean gives a refractive index of 1.670.", "Born charges in e, as means over directions: Sr +2.49, Cl −1.24.", "Static permittivity, with the ions free and the cell held: 9.09. The ions' part comes from the vibration at 116 cm⁻¹, whose kinetic energy is 55% Cl and 45% Sr.", "Optical vibrations at Γ, without the longitudinal shift, in cm⁻¹: 116* (×3), 166 (×3). Those marked * are infrared-active. The lowest one's kinetic energy is 55% Cl and 45% Sr, and the highest one's 100% Cl. With the field that a long polar wave brings, the highest frequency in any direction is 210 cm⁻¹, and that vibration's kinetic energy is 55% Cl and 45% Sr."]}, "run_times": {"this_calculation": ["Our DFT code, BLYP DFPT Γ-point phonons, permittivity and Born charges with their ground state (3 atoms, 5×5×5 k-mesh): 5 s on 4 vCPUs (AMD EPYC)."]}}